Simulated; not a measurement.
{"formula": "Ca3PtSn3", "space_group": "C2/m", "property": "Bader charges", "method": {"name": "r²SCAN, with Bader's analysis of the density", "program": "our DFT code", "known_error": "In our tests on over 100 crystals, our DFT code's and VASP's mean charges of an element differed by 0.01 e in the median, and by about 0.3 e at most, in perchlorates, where our DFT code's match a calculation with all the electrons."}, "notes": ["Sites are numbered by element in the order of the structure's list, and are given only where an element's atoms differ by 0.05 e or more.", "A Bader charge is not an oxidation state: in a salt it's usually smaller, and in an alloy it also counts how the atoms share the space.", "Our own script averages the atoms' charges, and gives any maximum of the density on a bond between two like atoms of a non-metal or metalloid to those atoms.", "Electrons between the atoms, as in an electride, count as an atom's unless the density has a maximum there.", "The values leave out spin–orbit coupling."], "values": {"mean_charges_e": {"Ca": 1.38, "Pt": -1.59, "Sn": -0.85}, "charges_of_unlike_sites_e": {"Sn1": -0.07, "Sn2": -1.34, "Sn3": -1.15}, "mean_basin_volumes_Å3": {"Ca": 15.3, "Pt": 31.3, "Sn": 36.9}}, "structure": {"cell": {"a": 11.208, "b": 4.667, "c": 15.228, "beta": 109.36}, "sites": [["Ca", "4i", 0.0285, 0, 0.3842], ["Ca", "4i", 0.097, 0, 0.9197], ["Ca", "4i", 0.2399, 0, 0.2378], ["Pt", "4i", 0.2533, 0, 0.61], ["Sn", "4i", 0.3524, 0, 0.4621], ["Sn", "4i", 0.3825, 0, 0.9222], ["Sn", "4i", 0.4681, 0, 0.7614]], "relaxed_in": "r²SCAN", "starting_structure": "a calculated one from the Alexandria database"}, "ground_state": {"method": "r²SCAN", "program": "our DFT code", "energy_above_hull_meV_per_atom": 0, "magnetic_order": "none"}, "run_times": {"this_property": ["Our DFT code, r²SCAN single point with Bader charges (14 atoms, 288 k-points): 21 s on 16 vCPUs (AMD EPYC)."]}}